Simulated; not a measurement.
{"formula": "Pd2Pt3", "space_group": "I4/mmm", "property": "magnetic moments under pressure", "method": {"name": "r²SCAN, from cells of slightly less and more volume with the shape and atoms relaxed, at 0 K", "program": "dft", "known_error": "In our tests of r²SCAN on three strongly magnetic metals, the net moment's fall with pressure was within 12% of the measured one in two of them, but three times too small in YFe₂, and in 29 crystals whose d ln m/d ln V was 1 or more, another meta-GGA found no magnetic order in half, and typically differed by a factor of two in the rest."}, "notes": ["The values leave out spin–orbit coupling.", "The remaining notes are on the crystal's structure and ground state.", "r²SCAN can give a metal moments that are too large, or that the real one lacks, and can choose the wrong order."], "caution": "The crystal's structure or ground state is in some doubt; see the notes after the results.", "structure": {"cell": {"a": 2.773, "c": 19.678}, "sites": [["Pd", "4e", 0, 0, 0.4001], ["Pt", "2a", 0, 0, 0], ["Pt", "4e", 0, 0, 0.1997]], "relaxed_in": "r²SCAN", "starting_structure": "a calculated one from the Alexandria database"}, "values": {"log_moment_slope_with_log_volume": 7.71, "hydrostatic_bulk_modulus_GPa": 227}, "ground_state": {"method": "r²SCAN", "program": "dft", "energy_above_hull_meV_per_atom": 13, "magnetic_order": "ferromagnetic"}, "notes_on_the_results": {"notes": ["With 2% less and more volume (steps of 0.02 in ln V), and the shape and atoms relaxed, in the same magnetic order, the pressure changes by +4.79 and −4.30 GPa, which is a bulk modulus of 227 GPa. Each 1% of volume changes a by 0.29% and c by 0.41%.", "The integral of the spin density's size, which is 0.36 μB per atom, changes by −18.19% when squeezed and by +12.64% when stretched, so d ln m/d ln V is 7.71. The net moment changes by −0.296 and +0.204 μB per formula unit.", "The remaining notes are on the crystal's structure and ground state.", "The moments vanish in a run with spin–orbit coupling, so the magnetic order that is given may exist only without it."]}, "run_times": {"this_property": ["r²SCAN relaxation in a fixed cell, 7 runs (5 atoms, 1,323 k-points, spin-polarised): from 12 s (1 step) to 17 s (3 steps) on 16 vCPUs, summing to 97 s."]}}